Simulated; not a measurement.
{"formula": "La3ScS6", "space_group": "Pnnm", "property": "dielectric response", "method": {"name": "r²SCAN perturbation theory, at 0 K", "program": "dft"}, "notes": ["In our tests on crystals that have gaps under 1.5 eV and no Pb or Bi, the electronic permittivity was up to 40% off.", "The indices and the reflectance, at normal incidence, hold well below the gap and above the vibrations, and the polarisability is by Clausius and Mossotti's relation. A single permittivity is a mean over directions, and the single index and the reflectance follow from the mean electronic permittivity. The principal indices are listed lowest first, and the birefringence is their spread.", "Tensors have x along a and y in the plane of a and b, and a Born tensor is that of the atom at its site's listed position, with a row for each direction of the field. An element's sites are numbered in the structure's order.", "The listed frequencies are harmonic, at Γ and transverse, with each degenerate set given once. Stability away from Γ wasn't calculated."], "caution": "Some of these results are doubtful; see the notes after them.", "values": {"static_permittivity": 20.7, "electronic_permittivity": 7.09, "ionic_permittivity": 13.6, "refractive_index": 2.66, "principal_refractive_indices": [2.648, 2.658, 2.684], "birefringence": 0.035, "reflectance_below_the_gap": 0.206, "electronic_polarisability_Å3_per_formula_unit": 37.9, "static_permittivity_tensor": [[20.2, 0, 0], [0, 19.8, 0], [0, 0, 22.1]], "electronic_permittivity_tensor": [[7.01, 0, 0], [0, 7.2, 0], [0, 0, 7.06]], "born_charges_e": [{"site": "La1", "mean": 4.42, "tensor": [[4.46, 0.03, 0], [0.04, 4.3, 0], [0, 0, 4.48]]}, {"site": "La2", "mean": 4.14, "tensor": [[4.48, -0.02, 0], [0.25, 4.22, 0], [0, 0, 3.71]]}, {"site": "La3", "mean": 3.98, "tensor": [[3.62, -0.04, 0], [-0.12, 4.1, 0], [0, 0, 4.22]]}, {"site": "Sc1", "mean": 4.15, "tensor": [[3.61, -0.48, 0], [-0.9, 4.36, 0], [0, 0, 4.47]]}, {"site": "Sc2", "mean": 3.66, "tensor": [[3.39, -0.29, 0], [-0.07, 3.05, 0], [0, 0, 4.54]]}, {"site": "S1", "mean": -2.74, "tensor": [[-2.58, -0.48, 0], [-0.5, -2.45, 0], [0, 0, -3.18]]}, {"site": "S2", "mean": -2.81, "tensor": [[-3.33, 0.57, 0], [0.41, -3.08, 0], [0, 0, -2.0]]}, {"site": "S3", "mean": -2.71, "tensor": [[-2.37, -0.23, 0], [-0.15, -3.0, 0], [0, 0, -2.77]]}, {"site": "S4", "mean": -2.74, "tensor": [[-2.34, 0.51, 0], [0.49, -2.81, 0], [0, 0, -3.06]]}, {"site": "S5", "mean": -2.79, "tensor": [[-2.87, 0.48, 0], [0.32, -2.15, 0], [0, 0, -3.36]]}, {"site": "S6", "mean": -2.65, "tensor": [[-2.57, -0.13, 0], [0.02, -2.83, 0], [0, 0, -2.54]]}], "infrared_active_frequencies_cm-1": [44, 54, 65, 71, 76, 82, 89, 91, 91, 101, 104, 107, 117, 126, 133, 135, 155, 155, 159, 163, 164, 171, 175, 175, 183, 191, 197, 198, 199, 202, 205, 207, 215, 216, 222, 225, 233, 233, 241, 242, 243, 259, 262, 269, 281, 288, 295, 300, 322, 323, 378, 384], "permittivity_that_each_adds": [0.33, 0.01, 0.38, 0.0, 0.08, 0.11, 0.26, 0.24, 0.01, 0.09, 0.02, 0.0, 0.0, 0.57, 0.48, 0.61, 0.75, 0.08, 0.96, 0.14, 0.0, 0.02, 0.47, 1.41, 0.13, 2.94, 0.15, 0.0, 0.37, 1.03, 0.27, 0.23, 0.05, 0.0, 0.0, 0.02, 0.01, 0.05, 0.0, 0.19, 0.13, 0.37, 0.0, 0.06, 0.0, 0.0, 0.23, 0.19, 0.01, 0.03, 0.06, 0.06], "other_optical_frequencies_cm-1": [50, 56, 56, 57, 63, 64, 71, 72, 72, 72, 77, 78, 85, 87, 89, 106, 107, 109, 115, 120, 126, 137, 148, 159, 161, 169, 169, 169, 175, 177, 188, 189, 195, 195, 197, 198, 199, 199, 203, 204, 206, 207, 209, 214, 214, 214, 215, 224, 225, 234, 234, 234, 242, 248, 250, 257, 264, 281, 292, 293, 294, 299, 312, 355, 357], "highest_polar_longitudinal_frequency_cm-1": 396}, "structure": {"cell": {"a": 14.071, "b": 16.805, "c": 4.009}, "sites": [["La", "4g", 0.2466, 0.1012, 0], ["La", "4g", 0.3177, 0.8511, 0], ["La", "4g", 0.453, 0.2834, 0], ["Sc", "2a", 0, 0, 0], ["Sc", "2c", 0, 0.5, 0], ["S", "4g", 0.1046, 0.2468, 0], ["S", "4g", 0.1221, 0.894, 0], ["S", "4g", 0.1818, 0.4794, 0], ["S", "4g", 0.1851, 0.7111, 0], ["S", "4g", 0.4118, 0.5741, 0], ["S", "4g", 0.4791, 0.1008, 0]], "relaxed_in": "r²SCAN", "starting_structure": "a guess, made by putting other elements into another crystal's structure, and relaxing or resizing it with learned potentials"}, "ground_state": {"method": "r²SCAN", "program": "dft", "energy_above_hull_meV_per_atom": 2, "magnetic_order": "none"}, "notes_on_the_results": {"notes": ["The k-mesh may be coarse for the vibrations. It wasn't refined further, since a small error in their forces would change the static permittivity by under 4%.", "The least direct gap is only 0.89 eV in r²SCAN, whose gaps are usually too narrow, so the electronic permittivity and the figures that grow with it may be too large. In our tests r²SCAN's ε∞ was 7% above measurement in GaAs, but 29% in Cu₂O, whose band edge has d states.", "Of the 13.6 that the ions add to the mean permittivity, 2.94 comes from the vibration at 191 cm⁻¹ (kinetic energy 79% S and 11% La) and 1.41 from that at 175 cm⁻¹ (68% S, 19% La and 13% Sc). The lowest vibration that adds 0.1 or more is at 44 cm⁻¹ (70% La and 26% S), and adds 0.33. The polar vibrations' mean frequency, weighted by what each adds and taken over inverse squares, is 133 cm⁻¹.", "The lowest optical vibration's kinetic energy is 70% La and 26% S, and the highest one's 60% S and 38% Sc.", "The structure's symmetry forbids piezoelectricity.", "The remaining notes are on the crystal's structure and ground state.", "Learned potentials relaxed some other structures of this formula and put them higher, and DFT didn't calculate them, so one may still be lower.", "At its size, the gap in r²SCAN is typically 20 to 40% too narrow, by our tests, and can be under half the real one."], "on_the_method": {"known_error": "In our tests against measurements, in r²SCAN, electronic permittivities over 5, in transition metals' compounds, were typically 16% too high (12 crystals), and static ones from 20 to 40 were 16% off (20, mostly measured at room temperature)."}}, "run_times": {"this_property": ["r²SCAN DFPT Γ-point phonons, permittivity and Born charges with their ground state (40 atoms, 28 k-points, further k-points of its own for the field's response): 9.3 min on 16 vCPUs (Intel Xeon)."]}}